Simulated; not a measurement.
{"formula": "Y2PdGa12", "space_group": "P4/nbm", "property": "plasma frequency and Fermi velocity", "method": {"name": "r²SCAN", "program": "The DFT code and BoltzTraP2 26.3.1", "known_error": "In our tests on 28 metals, its plasma frequencies missed the measured ones by 13% in the median and were mostly too high, most of all in the magnets Fe and FeSn, at 1.7 and 2.6 times the measured."}, "notes": ["BoltzTraP2 interpolated the bands from 654 irreducible k-points. The sums over the Fermi surface are at 300 K, without spin–orbit coupling. The plasma frequency is Drude's, unscreened. All electrons are taken to have one mean free path λ, which isn't calculated. Correlations that make electrons heavier are left out."], "values": {"plasma_frequency_eV": 3.78, "rms_fermi_velocity_1e5_m_per_s": 6.88, "resistivity_times_mean_free_path_1e-16_ohm_m2": 26.5, "lowest_plasma_frequency_eV": 2.5, "highest_plasma_frequency_eV": 4.28, "resistivity_times_mean_free_path_along_best_axis_1e-16_ohm_m2": 21.5, "resistivity_times_mean_free_path_along_worst_axis_1e-16_ohm_m2": 49.7}, "structure": {"origin_choice": 2, "cell": {"a": 6.034, "c": 15.263}, "sites": [["Y", "4h", 0.75, 0.25, 0.246], ["Pd", "2c", 0.75, 0.25, 0], ["Ga", "4g", 0.25, 0.25, 0.1884], ["Ga", "4g", 0.25, 0.25, 0.3462], ["Ga", "8m", 0.0003, 0.9997, 0.0904], ["Ga", "8m", 0.0827, 0.9173, 0.5695]], "relaxed_in": "r²SCAN", "starting_structure": "a calculated one from the Alexandria database"}, "ground_state": {"method": "r²SCAN", "program": "dft", "energy_above_hull_meV_per_atom": 0, "magnetic_order": "none"}, "notes_on_the_results": {"notes": ["The plasma frequency is 4.28 eV in the ab plane and 2.50 along c, with a root mean square of 3.78. On their own k-mesh, these sums have 0.21 states per eV and atom at the Fermi level.", "The resistivity times λ is 21.5 × 10⁻¹⁶ Ω m² in the ab plane and 49.7 along c, with a harmonic mean of 26.5."]}, "run_times": {"this_property": ["r²SCAN single point with band energies, 9 runs (30 atoms, 100 k-points): from 25 s (bands at 24 k-points) to 4.0 min (bands at 320 k-points) on 16 vCPUs, summing to 18 min.", "BoltzTraP2, band interpolation and Boltzmann transport, 5 runs (30 atoms, 10 bands): from 3 s (24 irreducible k-points) to 10 s (654 irreducible k-points) on 4 vCPUs, summing to 28 s.", "Together these used 4.9 vCPU-hours."]}}